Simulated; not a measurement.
{"formula": "BiScO3", "space_group": "C2/c", "property": "vacancy", "of": {"defect": "Bi vacancy", "charge": 0}, "method": {"name": "r²SCAN supercell, relaxed in a fixed cell", "program": "dft", "known_error": "In 25 pure metals the vacancy's energy was 0.3 eV from the measured one on average and up to 1.1 eV off, and five vacancies other than O's in compounds with a gap were 0.2 to 1.1 eV too low; no alloy or metallic compound was checked, and of magnetic compounds only two oxides, whose O vacancies were 0.3 and 0.9 eV too high."}, "notes": ["It is in a supercell of 80 atoms that repeats every 11.5 Å.", "In the compound the chemical potential of Bi is at most its element's, and wherever it is lower, the vacancy costs less by as much.", "Only the neutral defect was calculated, though in a crystal with a gap a charged one may cost less.", "The values leave out spin–orbit coupling.", "The remaining notes are on the crystal's structure and ground state.", "With spin–orbit coupling a gap in r²SCAN is usually too narrow, so it needn't be nearer the real one than the gap without."], "caution": "Some of these results are doubtful; see the notes after them.", "structure": {"cell": {"a": 9.889, "b": 5.834, "c": 10.063, "beta": 108.47}, "sites": [["Bi", "8f", 0.1354, 0.1826, 0.6337], ["Sc", "4c", 0.25, 0.25, 0], ["Sc", "4e", 0, 0.2479, 0.25], ["O", "8f", 0.0809, 0.182, 0.082], ["O", "8f", 0.1474, 0.0317, 0.8344], ["O", "8f", 0.1602, 0.4642, 0.3673]], "relaxed_in": "r²SCAN", "starting_structure": "a calculated one from the Materials Project"}, "values": {"formation_energy_with_its_atom_put_in_its_element_eV": 5.99, "the_same_with_no_atom_moved_eV": 7.95, "element_as": "rhombohedral Bi (space group R-3m)", "change_of_net_moment_muB": 1.0}, "ground_state": {"method": "r²SCAN", "program": "dft", "energy_above_hull_meV_per_atom": 25, "magnetic_order": "none"}, "notes_on_the_results": {"notes": ["A magnetic order or a slight distortion makes its Bi atoms unlike, and this is the cheapest that was calculated.", "Relaxing moves the nearest atoms: 4 O by between 0.66 Å inwards and 0.73 Å outwards. The distances that shorten by 0.4 Å or more, to under 3.6 Å, are 1 O–O from 2.72 to 1.34 Å, 1 Bi–O from 3.57 to 2.72 Å, 1 O–Sc from 4.15 to 3.20 Å, 1 O–O from 4.26 to 3.36 Å and 2 O–O from 4.19 to 3.54 Å.", "The crystal's gap in r²SCAN is 3.23 eV, and the vacancy leaves 1.0 empty states in it, about 0.9 eV above the valence band.", "Many real oxides, nitrides and halides trap a hole on one or two anions beside a cation's vacancy, and a functional without exact exchange tends to spread it. So such a vacancy's empty levels may lie much deeper in the gap, and nothing here shows that it is a shallow acceptor.", "A learned potential (PET-OMat) gave DFT its first guesses. It also pushed the atoms around this vacancy to look for other minima, and the lowest that it reached in that way led DFT to the form that counts. Such a search can miss a still lower one. Eight further starting structures for DFT had a new bond between two of the vacancy's anions. Those gave no clearly lower form. Also relaxed: another Bi from a pushed guess, at the same energy (its largest move is O's 1.02 Å and its shortest new contact is O–O at 1.34 Å); Bi from its first guess, 0.08 eV higher (its largest move is O's 0.88 Å and its shortest new contact is Bi–O at 2.10 Å); another Bi from its first guess, 0.13 eV higher (its largest move is O's 0.71 Å and its shortest new contact is Bi–O at 2.07 Å); Bi from the undistorted crystal, 0.13 eV higher; Bi from a starting structure with bonded anions, 0.35 eV higher; another Bi from a starting structure with bonded anions, 0.35 eV higher; Bi from a starting structure with bonded anions, 0.47 eV higher; another Bi from a starting structure with bonded anions, 0.47 eV higher; Bi from a starting structure with bonded anions, 0.57 eV higher; another Bi from a starting structure with bonded anions, 0.57 eV higher.", "The remaining notes are on the crystal's structure and ground state.", "The crystal's relaxation began in space group Cc with 20 atoms in the primitive cell, and ended within 0.03 Å of the higher symmetry of space group C2/c.", "Without spin–orbit coupling, a wide gap in r²SCAN of an oxide of Bi is typically within about 10% of the measured edge of absorption."]}, "run_times": {"this_property": ["The learned potential PET-OMat, relaxations of a supercell with a vacancy (79 atoms, 2 defect positions): 3.1 min on 16 vCPUs (AMD EPYC).", "r²SCAN relaxation in a fixed cell, 29 runs (9 k-points): from 52 s (80 atoms, 6 steps) to 4.0 min (79 atoms, spin-polarised, 13 steps) on 16 vCPUs (AMD EPYC), summing to 57 min.", "r²SCAN single point, 35 runs (79 atoms, spin-polarised): from 44 s to 2.2 min (both of those: 9 k-points) on 16 vCPUs, summing to 41 min.", "r²SCAN single point, 2 runs (20 atoms): 16 s (36 k-points) and 23 s (64 k-points) on 4 vCPUs (AMD EPYC).", "Together these used 27 vCPU-hours.", "Its runs, timed or not, include those on the perfect crystal, but not any shared ones behind its element's energy."]}}